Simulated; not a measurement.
{"formula": "LiPuBe2H8", "space_group": "P-3", "property": "relaxed structure and formation energy", "method": {"name": "r²SCAN", "program": "dft", "known_error": "On compounds of Pa to Cm in our tests, with or without rVV10, it missed over 50 measured formation enthalpies by 0.07 to 0.08 eV per atom and 147 volumes by 2.2% on average."}, "notes": ["A learned potential took the relaxation's first steps, and DFT finished it. No distortion of lower symmetry was looked for, except any that an order of spins or orbitals brings, so the crystal may be unstable against one.", "The values with spin–orbit coupling rest on a further run, with no atom moved and the spins started along c. All the others leave it out. With Pa to Cm we haven't tested the coupling's effect on the formation energy against measurement, and it can differ much between functionals and between programs.", "The hull is built from a list of measured and predicted phases of these elements, in the same method. Most of those were relaxed by a learned potential and then loosely by DFT, which in a few left the potential's cell as it was.", "In our tests the cohesive energies of Th to Cm missed by up to 1 eV per atom.", "The density takes Pu's mass number as 244.", "The formation energy leaves out zero-point energy, which matters with so much hydrogen.", "A label such as H1 counts that element's sites, in the structure's order.", "Our list of phases has no other structure of this formula, so none was compared.", "A partly filled 5f shell has several states in r²SCAN, and a calculation can end in one that is up to 0.1 eV per atom above the lowest, with another gap and another ranking of the magnetic orders. In our tests, r²SCAN's volumes for metals with moments on plutonium ran from 6% too small to 10% too large.", "The moments on plutonium are the spins alone, without the orbital moment, which opposes the spin and is usually as large or larger. The real moments on plutonium, and their order, may be quite different, and in many such metals they vanish. With five 5f electrons plutonium's real moment is about 1 μB at most, and with six it is zero, so a larger spin here doesn't mean a larger real moment.", "Plutonium has no stable isotope, so this crystal is radioactive.", "r²SCAN can give a metal moments that are too large, or that the real one lacks, and can choose the wrong order."], "caution": "Some of these results are doubtful; see the notes after them.", "values": {"formation_energy_eV_per_atom": -0.325, "energy_above_hull_meV_per_atom": 10, "cohesive_energy_eV_per_atom": 2.92, "band_gap_eV": 0.0, "states_at_fermi_level_per_eV_per_atom": null, "unenhanced_sommerfeld_coefficient_mJ_per_K2_per_mol_of_atoms": null, "density_g_per_cm3": 4.21, "volume_Å3_per_atom": 9.11, "magnetic_order": "ferromagnetic", "kind_of_order_is_decided_in_this_method": false, "net_moment_μB_per_formula_unit": 5.0, "formation_energy_with_spin_orbit_eV_per_atom": -0.311, "band_gap_with_spin_orbit_eV": 0.0, "states_at_fermi_level_with_spin_orbit_per_eV_per_atom": null, "dimensions_of_bonding": 3, "is_polar": false, "nearest_neighbours_Å": {"Be–H": 1.41, "Li–H": 1.9, "Pu–H": 2.27}, "neighbours": {"Li": "6 H at 1.90 Å", "Pu": "12 H (6 at 2.27 and 6 at 2.55 Å) [PuH₁₂ cuboctahedron]", "Be": "4 H (3 at 1.41 and 1 at 1.48 Å) [BeH₄ tetrahedron, angles 103 to 115°]", "H1": "1 Be at 1.48 Å and 3 Pu at 2.55 Å", "H2": "1 Be at 1.41 Å, 1 Li at 1.90 Å and 1 Pu at 2.27 Å"}, "shortest_distances_of_other_pairs_Å": {"Pu–Be": 2.97, "Li–Be": 3.07, "Li–Pu": 3.25, "Be–Be": 3.99}, "lowest_mixture_of_other_formulas": [{"formula": "BeH2", "space_group": "Ibam", "share_of_atoms": 0.375, "formation_energy_eV_per_atom": -0.09, "structure_is_from": "the Materials Project"}, {"formula": "PuH3", "space_group": "P6_3/mmc", "share_of_atoms": 0.333, "formation_energy_eV_per_atom": -0.592, "structure_is_from": "the Materials Project"}, {"formula": "Li2BeH4", "space_group": "P2_1/c", "share_of_atoms": 0.292, "formation_energy_eV_per_atom": -0.357, "structure_is_from": "the Materials Project"}], "energy_above_that_mixture_meV_per_atom": 10}, "structure": {"cell": {"a": 4.408, "c": 6.493}, "sites": [["Li", "1a", 0, 0, 0], ["Pu", "1b", 0, 0, 0.5], ["Be", "2d", "1/3", "2/3", 0.2632], ["H", "2d", "1/3", "2/3", 0.4917], ["H", "6g", 0.0712, 0.323, 0.2133]], "relaxed_in": "r²SCAN", "before_relaxation": {"source": "a calculated one from the Alexandria database", "left_out_as_compressed": true, "compared_with": "the relaxed cell, which is over 3% larger"}}, "notes_on_the_results": {"notes": ["Through its 6 H, Li shares faces with 2 Pu, and corners with 6 Be. Through its 12 H, Pu shares faces with 2 Li, and edges with 6 Pu and 6 Be. Through its 4 H, Be shares edges with 3 Pu, and corners with 3 Li.", "The formation energy is relative to bcc Li, distorted δ-Pu (not its usual form, antiferromagnetic in r²SCAN, unlike the real metal), hcp Be and H₂ molecules.", "The magnetic order is undecided, since the lowest states are too close to rank with confidence.", "It has no gap, as the valence and conduction bands overlap, by at least 0.08 eV. DFT can miss strong correlation in the 5f bands of plutonium, so the real states at the Fermi level may be quite different.", "With spin–orbit coupling it has no gap, as the valence and conduction bands, of both spins together, overlap by at least 0.33 eV. Without it there is none, as they overlap by at least 0.08 eV. The two overlaps come from different k-points, so a change in them needn't all be the coupling's.", "Its bands, in r²SCAN, touch or overlap only slightly, and that functional can close a real gap.", "No value is given for the states at the Fermi level or the Sommerfeld coefficient, since the states vary too steeply with energy there for an average to describe them."]}, "run_times": {"relaxation_and_ground_state": ["The learned potential PET-OMat, first guess at the structure, which DFT may not use (12 atoms): 9 s on 4 vCPUs (Intel Xeon).", "r²SCAN single point (12 atoms, 81 k-points, spin-polarised): 26 s on 4 vCPUs (Intel Xeon).", "r²SCAN single point, 10 runs (spin-polarised): from 8 s (12 atoms, 375 k-points, light settings) to 92 s (48 atoms, 144 k-points, light settings) on 16 vCPUs, summing to 3.8 min.", "r²SCAN relaxation (12 atoms, 375 k-points, spin-polarised, 10 steps): 68 s on 16 vCPUs (Intel Xeon).", "r²SCAN single point with band energies, 5 runs (12 atoms, 968 k-points, spin-polarised): from 18 s (bands at 57 k-points) to 54 s (bands at 675 k-points) on 16 vCPUs (Intel Xeon), summing to 2.8 min.", "r²SCAN single point with density of states (12 atoms, 192 k-points, 1,536-point k-mesh for the density of states, spin-polarised): 12 s on 16 vCPUs (Intel Xeon).", "r²SCAN+SOC single point with density of states (12 atoms, 192 k-points, 1,536-point k-mesh for the density of states): 68 s on 16 vCPUs (Intel Xeon).", "r²SCAN+SOC single point with band energies (12 atoms, 192 k-points, bands at 18 k-points): 13 s on 16 vCPUs (AMD EPYC).", "Together these used 2.5 vCPU-hours."]}}